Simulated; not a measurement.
{"formula": "V5Cr3", "space_group": "P4/mmm", "property": "Bader charges", "method": {"name": "r²SCAN, with Bader's analysis of the density", "program": "our DFT code", "known_error": "In our tests on over 100 crystals, our DFT code's and VASP's mean charges of an element differed by 0.01 e in the median, and by about 0.3 e at most, in perchlorates, where our DFT code's match a calculation with all the electrons."}, "notes": ["Sites are numbered by element in the order of the structure's list, and are given only where an element's atoms differ by 0.05 e or more.", "A Bader charge is not an oxidation state: in a salt it's usually smaller, and in an alloy it also counts how the atoms share the space.", "Our own script averages the atoms' charges, and gives any maximum of the density on a bond between two like atoms of a non-metal or metalloid to those atoms.", "Electrons between the atoms, as in an electride, count as an atom's unless the density has a maximum there.", "The remaining notes are on the crystal's structure and ground state.", "r²SCAN puts the magnetic metals Cr, Fe and Co too low in energy beside many of their compounds, so one that has been made can seem unstable, most of all where that element is among its competing phases.", "r²SCAN can give a metal moments that are too large, or that the real one lacks, and can choose the wrong order."], "values": {"mean_charges_e": {"V": 0.31, "Cr": -0.51}, "charges_of_unlike_sites_e": {"V1": 0.47, "V2": 0.26, "V3": 0.27}, "mean_basin_volumes_Å3": {"V": 11.9, "Cr": 13.8}}, "structure": {"cell": {"a": 2.926, "c": 11.807}, "sites": [["V", "1a", 0, 0, 0], ["V", "2g", 0, 0, 0.2452], ["V", "2h", 0.5, 0.5, 0.3784], ["Cr", "1b", 0, 0, 0.5], ["Cr", "2h", 0.5, 0.5, 0.1249]], "relaxed_in": "r²SCAN", "starting_structure": "a calculated one from the Open Quantum Materials Database"}, "ground_state": {"method": "r²SCAN", "program": "our DFT code", "energy_above_hull_meV_per_atom": 20, "magnetic_order": "ferrimagnetic"}, "run_times": {"this_property": ["Our DFT code, r²SCAN single point with Bader charges (8 atoms, 864 k-points, spin-polarised): 95 s on 4 vCPUs (AMD EPYC)."]}}